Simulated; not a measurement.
{"formula": "Ga2SbSe4", "space_group": "P4/nnc", "property": "point defect", "of": {"defect": "interstitial H"}, "method": {"name": "HSE06 supercell at one k-point, with the atoms held where r²SCAN+rVV10 left them after a search in PBEsol, and corrected for its size", "program": "VASP 6.6.1, with our DFT code for the band gap and the permittivities, and pydefect 0.10.1 for the correction", "known_error": "Hydrogen's levels were 0.09 eV from measured ones on average in eight semiconductors."}, "notes": ["Charges from +1 to −1 were calculated, in a supercell of 56 atoms whose images lie 10.8 Å apart. There, at one mean-value k-point, away from Γ, VASP relaxed eleven defect structures with PBEsol, and then, with r²SCAN+rVV10, the best at each charge that the defect held. A relaxation stops, often at its first step in the second functional, once it is predicted to gain under 4 meV more in the first or 8 meV in the second, and that gain is counted. One that runs out of steps may have up to 50 meV left. The size correction (after Kumagai and Oba) uses a static permittivity of 11 to 27 by axis.", "Only its likeliest places were calculated, so a lower one may have been missed. Only the nearest neighbours are listed, so longer bonds may be left out.", "The remaining notes are on the crystal's structure and ground state.", "The gap in r²SCAN+rVV10 is typically 20 to 30% too narrow, by our tests."], "caution": "Some of these results are doubtful; see the notes after them.", "values": {"host_band_gap_eV": 2.48, "stable_charges": [1, 0, -1], "transition_levels": [{"charges": "+1/0", "above_valence_band_eV": 1.25, "below_conduction_band_eV": 1.23}, {"charges": "0/-1", "above_valence_band_eV": 1.75, "below_conduction_band_eV": 0.73}]}, "structure": {"origin_choice": 2, "cell": {"a": 7.666, "c": 12.523}, "sites": [["Ga", "4c", 0.25, 0.75, 0.75], ["Ga", "4d", 0.25, 0.75, 0], ["Sb", "4e", 0.25, 0.25, 0.128], ["Se", "16k", 0.0746, 0.585, 0.126]], "relaxed_in": "r²SCAN+rVV10", "starting_structure": "a guess, made by putting other elements into another crystal's structure, and relaxing or resizing it with learned potentials"}, "ground_state": {"method": "r²SCAN+rVV10", "program": "our DFT code", "energy_above_hull_meV_per_atom": 0, "magnetic_order": "none"}, "notes_on_the_results": {"notes": ["VASP then ran HSE06 on three of the defect's structures and on the perfect cell, with the atoms held. Those are the states that were stable in r²SCAN or might become so, and the hybrid hasn't tested any other charge. The valence-band top is the perfect cell's highest level, moved by r²SCAN's step from its k-point to the true top, and the gap of 2.5 eV is HSE06's by our DFT code. These values leave out spin–orbit coupling, which narrows the ground state's gap by 0.07 eV.", "As the Fermi level rises through the gap, the defect's charge goes from +1 to 0, then −1. (+1/0) lies 1.25 eV above the valence-band top and 1.23 eV below the conduction-band bottom. (0/−1) lies 1.75 eV above the valence-band top and 0.73 eV below the conduction-band bottom.", "Counting from the valence-band top, the study from r²SCAN+rVV10's energies, in the same gap, has (+1/0) at 1.07 eV; (0/−1) at 1.72 eV.", "At a charge of +1, it has 1 Se at 1.49 Å. At a charge of 0, with one unpaired electron and 63% of the atoms' spin on one Sb, it has 1 Sb at 1.74 Å. At a charge of −1, it has 1 Sb at 1.79 Å.", "HSE06 often makes so wide a gap too narrow, by a few tenths of an eV or, in the widest, by over 2 eV, so levels may lie further from one edge or both than is given, and one just inside the true gap may be missed."]}, "run_times": {"this_property": ["Our DFT code, r²SCAN single point (28 atoms, 18 k-points): 26 s on 4 vCPUs (Intel Xeon).", "Our DFT code, r²SCAN single point (28 atoms, 75 k-points): 8 s on 16 vCPUs (AMD EPYC).", "Our DFT code, r²SCAN single point with band energies (28 atoms, 18 k-points, bands at 24 k-points): 14 s on 16 vCPUs (AMD EPYC).", "Our DFT code, r²SCAN single point with band energies, 2 runs (28 atoms): 25 s (18 k-points, bands at 3 k-points) and 49 s (32 k-points, bands at 4 k-points) on 4 vCPUs (Intel Xeon).", "Our DFT code, HSE06 single point with band energies (28 atoms, 18 k-points, bands at 2 k-points): 3.5 min on 32 vCPUs (Intel Xeon).", "Our DFT code, r²SCAN DFPT Γ-point phonons, permittivity and Born charges with their ground state (28 atoms, 36 k-points, further k-points of its own for the field's response): 1.7 min on 16 vCPUs (AMD EPYC).", "pydefect, finite-size charge corrections, 13 runs: 2 to 3 s each on 4 vCPUs, summing to 36 s.", "Its runs, timed or not, include those on the perfect crystal, and the semilocal search for the defect's structures."]}}